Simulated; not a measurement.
{"formula": "Hg2ZnS3", "space_group": "P3m1", "property": "elastic stiffness", "method": {"name": "r²SCAN, from the stresses under strains of about 1% with the atoms relaxed, at 0 K", "program": "dft", "known_error": "In our tests of r²SCAN on semiconductors and insulators without moments, the bulk modulus was typically 6% from the measured one (167 crystals), and the shear modulus 4%, mostly too high (57)."}, "notes": ["The constants are the independent ones, in Voigt's notation, with x along a and y in the plane of a and b.", "The first three moduli are a polycrystal's, as Hill's means of Reuss's and Voigt's bounds, and they give the sound speeds and the Debye temperature. The hydrostatic bulk modulus is a single crystal's, in the limit of zero pressure. The minimum conductivity is Cahill's estimate of what vibrations alone would carry in the same solid fully disordered, at high temperature, and isn't the crystal's.", "An elastically stable crystal can still have unstable vibrations.", "The values leave out spin–orbit coupling."], "caution": "The crystal's structure or ground state is in some doubt; see the notes after the results.", "values": {"bulk_modulus_GPa": 62.8, "shear_modulus_GPa": 18.5, "young_modulus_GPa": 50.5, "poisson_ratio": 0.37, "elastically_stable": true, "elastic_constants_GPa": {"C11": 87.1, "C12": 46.2, "C13": 47.4, "C33": 114, "C44": 16.3, "C14": -7.6}, "density_g_per_cm3": 6.56, "hydrostatic_bulk_modulus_GPa": 62.4, "bulk_modulus_bounds_GPa": [62.4, 63.3], "shear_modulus_bounds_GPa": [16.6, 20.4], "universal_anisotropy_index": 1.2, "bulk_over_shear_modulus": 3.4, "young_moduli_along_x_y_z_GPa": [49.7, 49.7, 79.8], "linear_compressibilities_along_x_y_z_per_TPa": [6.21, 6.21, 3.62], "longitudinal_sound_speed_km_per_s": 3.65, "transverse_sound_speed_km_per_s": 1.68, "mean_sound_speed_km_per_s": 1.89, "debye_temperature_K": 196, "minimum_lattice_thermal_conductivity_W_per_m_K": 0.47}, "structure": {"cell": {"a": 4.041, "c": 10.07}, "sites": [["Hg", "1a", 0, 0, 0], ["Hg", "1b", "1/3", "2/3", 0.3522], ["Zn", "1c", "2/3", "1/3", 0.67], ["S", "1a", 0, 0, 0.2503], ["S", "1b", "1/3", "2/3", 0.6041], ["S", "1c", "2/3", "1/3", 0.9]], "relaxed_in": "r²SCAN", "starting_structure": "a calculated one from the Alexandria database"}, "ground_state": {"method": "r²SCAN", "program": "dft", "energy_above_hull_meV_per_atom": 55, "magnetic_order": "none"}, "notes_on_the_results": {"notes": ["The remaining notes are on the crystal's structure and ground state.", "In r²SCAN, a gap as narrow as this crystal's is often half the real one, or less."]}, "run_times": {"this_property": ["r²SCAN relaxation in a fixed cell for the elastic constants, 5 runs (6 atoms, 2,023 k-points): from 30 s (2 steps) to 2.8 min (7 steps) on 16 vCPUs (AMD EPYC), summing to 9.9 min.", "r²SCAN single point for the elastic constants (6 atoms, 2,023 k-points): 11 s on 16 vCPUs (AMD EPYC).", "Together these used 2.7 vCPU-hours."]}}